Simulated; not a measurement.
{"formula": "Hg3SiO2F6", "space_group": "P-3m1", "property": "relaxed structure and formation energy", "method": {"name": "r²SCAN+rVV10", "program": "dft", "known_error": "On layered crystals in our tests, it missed measured formation enthalpies by 0.08 eV per atom and volumes by 1.9% on average; but in 131 F-rich crystals, r²SCAN+rVV10, mostly without a U, made every volume smaller than the measured one, by 6% on average. Its competing phases and elements may have used any of our builds. Put on one zero, their energies agreed within 0.13 meV per atom in nine of ten, but about one magnetic run in fifty ended in another state."}, "notes": ["A learned potential took the relaxation's first steps, and DFT finished it. No distortion of lower symmetry was looked for, except any that an order of spins or orbitals brings, so the crystal may be unstable against one.", "The values with spin–orbit coupling rest on a further run, with no atom moved. All the others leave it out.", "The hull is built from a list of measured and predicted phases of these elements, in the same method. Most of those were relaxed by a learned potential and then loosely by DFT, which in a few left the potential's cell as it was.", "Our list of phases has no other structure of this formula, so none was compared.", "The gap of a halide in r²SCAN+rVV10 is typically 25 to 35% too narrow, by our tests."], "structure": {"cell": {"a": 6.755, "c": 4.601}, "sites": [["Hg", "3e", 0.5, 0, 0], ["Si", "1b", 0, 0, 0.5], ["O", "2d", "1/3", "2/3", 0.1341], ["F", "6i", 0.1193, 0.8807, 0.7096]], "relaxed_in": "r²SCAN+rVV10", "before_relaxation": {"source": "a calculated one, made by putting other elements into a structure from the Materials Project or the Crystallography Open Database and relaxing it with the learned potential PET-OMat", "space_group": "P-3m1", "cell": {"a": 6.851, "c": 4.974}, "sites": [["Hg", "3e", 0.5, 0, 0], ["Si", "1b", 0, 0, 0.5], ["O", "2d", "1/3", "2/3", 0.1249], ["F", "6i", 0.1194, 0.8806, 0.6979]]}}, "values": {"formation_energy_eV_per_atom": -2.069, "energy_above_hull_meV_per_atom": 0, "cohesive_energy_eV_per_atom": 3.57, "band_gap_eV": 2.56, "gap_is_direct": false, "least_direct_gap_eV": 2.7, "density_g_per_cm3": 7.09, "volume_Å3_per_atom": 15.15, "magnetic_order": "none", "formation_energy_with_spin_orbit_eV_per_atom": -2.062, "band_gap_with_spin_orbit_eV": 2.47, "least_direct_gap_with_spin_orbit_eV": 2.51, "dimensions_of_bonding": 2, "is_polar": false, "nearest_neighbours_Å": {"Si–F": 1.7, "Hg–O": 2.05}, "neighbours": {"Hg": "2 O at 2.05 Å (180° apart) and 4 F at 2.64 Å", "Si": "6 F at 1.70 Å [SiF₆ octahedron]", "O": "3 Hg at 2.05 Å", "F": "1 Si at 1.70 Å and 2 Hg at 2.64 Å"}, "shortest_distances_of_other_pairs_Å": {"Hg–Hg": 3.38}, "lowest_mixture_of_other_formulas": [{"formula": "Hg2OF2", "space_group": "Cmcm", "share_of_atoms": 0.5, "formation_energy_eV_per_atom": -1.203, "structure_is_from": "our own calculations"}, {"formula": "HgSiF6", "space_group": "R-3", "share_of_atoms": 0.4, "formation_energy_eV_per_atom": -2.779, "structure_is_by_analogy": true}, {"formula": "SiO2", "space_group": "P3_221", "share_of_atoms": 0.1, "formation_energy_eV_per_atom": -3.055, "structure_is_from": "the Materials Project"}], "energy_above_that_mixture_meV_per_atom": -50}, "notes_on_the_results": {"notes": ["Through its 2 O and 4 F, Hg shares edges with 4 Hg, and corners with 4 Si. Through its 6 F, Si shares corners with 12 Hg.", "The strongest bonds, judged by their lengths, form layers and separate SiF₆ groups, and the shortest contact between those is Hg–F at 2.64 Å.", "The formation energy is relative to solid Hg, diamond Si, O₂ molecules and F₂ molecules.", "The relaxed crystal is itself among the listed phases, one from OQMD.", "No moments survive from a start with parallel spins.", "The band gap is indirect, from A to Γ. The least direct gap lies at Γ."]}, "run_times": {"relaxation_and_ground_state": ["The learned potential PET-MAD, first guess at the structure, which DFT may not use (12 atoms): 11 s on 4 vCPUs (AMD EPYC).", "r²SCAN+rVV10 single point, 2 runs (12 atoms): 4 s (36 k-points) and 5 s (60 k-points, spin-polarised) on 4 vCPUs.", "r²SCAN+rVV10 relaxation, 2 runs (12 atoms): 10 s (60 k-points, 8 steps) and 18 s (243 k-points, 2 steps) on 4 vCPUs (Intel Xeon).", "r²SCAN+rVV10 single point with band energies, 2 runs (12 atoms, 60 k-points): 6 s (bands at 6 k-points) and 12 s (bands at 45 k-points) on 4 vCPUs (Intel Xeon 6975P-C).", "r²SCAN+rVV10+SOC single point with band energies (12 atoms, 36 k-points, bands at 10 k-points): 27 s on 4 vCPUs (Intel Xeon Platinum 8375C).", "Together these used 6.2 vCPU-minutes."]}}